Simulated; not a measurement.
{"material": "amorphous SiO₂/largely crystalline HfO₂ with an oxide layer of 50% Sm and 50% Ti", "family": "dipole layers between amorphous silica and largely crystalline hafnia", "design": {"dopant": "Ti", "codopant": "Sm", "share": 50}, "added_cations_1e14_per_cm2": {"Sm": 3.63, "Ti": 3.63}, "method": "Learned potentials made this structure. NEP89 quenched the two films, and PET-MAD relaxed them, and then, with every mass set to 25 u, melted the middle of the stack at 5000 K, held it at 3200 K for 4.5 ps, cooled it to 1400 K in 9 ps and then to 100 K, and relaxed it. r²SCAN in our DFT code at 500 eV (PAW, Γ point, dipole correction) then relaxed it for up to 12 steps, towards 0.12 eV/Å. Atoms tagged 0 stayed where the potentials put them, and those tagged 2 moved as one body. The undoped stacks' and crystalline oxides' values were calculated beforehand in our DFT code, with the same PAW files. A threshold shift is the vacuum step of a blank, which is the same stack with a layer of HfO₂, less this stack's. The learned potential is poor for open 4f shells, so it melted Y in place of Sm, and only the DFT relaxation tells the two apart. There Sm is trivalent, with its 4f electrons held in the core, so their levels are left out of the gap.", "check_against_measurements": {"summary": "This method missed its check against measured shifts twice. At first, against the stack with no layer, only three of La, Al, Y, Mg and Sc had the right sign, where four were asked. The blank was brought in after that, and Ti, Ta, Sr and three lanthanides were tried, the last with Y standing in for them in the melt. Differences between layers were then 0.32 V off (root mean square), where 0.25 was allowed and predicting no change gives 0.44. Against the blank, ten of the 11 shifts were too negative, and two of the three measured as positive weren't reproduced. The most negative shift was about twice the largest reported for it, and for the four new elements with negative measured shifts, differences were no better than predicting none. So the check supports a large change's direction, and not its size. Most measured doses are unknown, and two values are inferred from abstracts. The other elements, and the gap, thickness and energy, are unchecked.", "properties": {"threshold shift": {"bar": "missed, with differences between layers 0.32 V off, where 0.25 was allowed and predicting no change gives 0.44, and two of three measured positive shifts not reproduced", "least_change_taken_as_resolved": "0.75 V"}}}, "limits": "There is no silicon channel, gate metal or fixed charge, and the layer was put at the interface by hand. The potentials have no explicit long-range electrostatics. PET-MAD's energies favour large dipoles more than r²SCAN's do, so it probably exaggerates differences between layers. The slab's free faces can set its gap. The melt's height is fixed by an assumed volume for each oxide, which the added thickness mostly repeats.", "caution": "Some of these results are doubtful; see the notes after them.", "zero_of_the_shifts": "The blank only adds HfO₂ to HfO₂, which should shift nothing, yet its vacuum step lies 0.26 ± 0.05 V from that of the stack with no layer, for an unknown cause. So the zero of these shifts is unsure by about that much, and those from the blank were mostly more negative than the measured ones. This layer's mean shift is negative from the blank and positive from the stack with no layer, so the calculation doesn't show which way it moves a threshold.", "cells": 126, "threshold_shift_V": {"mean": -0.202, "standard_error": 0.065}, "added_thickness_angstrom": {"mean": 2.616, "standard_error": 0.025}, "slab_gap_r2SCAN_plus_HSE06_opening_eV": {"mean": 4.428, "standard_error": 0.051}, "energy_per_cation_from_crystalline_oxide_eV": {"mean": -0.127, "standard_error": 0.029}, "single_cells_shifts_V": [-1.15, 0.0, 0.07, -1.08, -0.65, 1.99, -0.78, -0.06, -0.96, -0.29, -0.84, -0.74, -0.33, 0.59, -0.89, 0.23, -0.04, -1.64, 1.13, 0.15, -1.39, 0.11, -1.08, -0.52, 0.45, 0.31, -0.65, -0.58, 0.67, -0.6, 0.5, -0.62, -0.87, -0.0, 0.72, -0.41, -0.77, 1.21, 0.4, 0.18, -1.03, 0.28, -0.97, 0.24, -0.91, 0.23, 0.03, 0.01, 1.59, -1.13, 0.3, -1.53, 0.68, -0.42, -0.41, 0.43, -0.71, 0.44, -1.06, -0.54, 0.75, -0.17, -0.87, -1.25, 0.32, 0.04, 0.07, -0.63, -1.42, 0.28, -1.98, 0.6, 0.5, -0.58, -0.24, -0.08, 0.57, -0.36, 1.11, -1.29, -0.76, -1.22, -0.26, -0.18, -0.74, -0.48, 0.05, -0.14, -1.0, 0.5, -0.1, -0.95, 0.05, -0.21, 0.11, -0.88, 1.22, 0.86, -1.11, -2.15, 0.07, 0.17, -0.9, 0.29, 1.01, -0.64, 0.12, 0.09, 0.66, -0.25, 0.62, 0.14, 0.47, -1.29, 0.41, 0.14, -0.04, -0.43, -0.46, 0.11, -0.23, -0.48, -0.94, 0.1, 0.49, 0.1], "report": "Means over 126 cells, each ± its standard error. Learned potentials melted, quenched and relaxed them, and r²SCAN relaxed their middles further.\nLeft out: 2 because the gap was under 0.2 eV.\nThreshold shift from the blank: −0.20 ± 0.07 V. Single cells scatter by 0.73 V, with quartiles of −0.75, −0.12 and +0.28 V.\nThat is a dipole of −0.07 ± 0.02 D for each added cation, counted positive where the hafnia's side is positive.\nFrom the stack with no layer, the shift would be +0.06 ± 0.07 V. The check against measurements didn't settle which zero is better. The two zeros give opposite signs here.\nFormal ionic charges on the same atoms, with no electronic screening, would give −0.31 ± 0.32 V from the blank.\nIn 4 of the cells, HSE06 at fixed atoms moves the shift by −0.02 ± 0.03 V. That isn't included.\nNo measured shift was compared for Sm.\nMeasured with Ti alone, in other stacks: about +0.25 V for 1 nm of its oxide (Maeng et al., Applied Physics Letters 96, 082905, 2010).\nSm: effective coordination number 5.4, with Sm–O bonds of 2.33 Å. Of its oxygens, 41% also bind Si and 54% Hf. Its depths have a standard deviation of 1.8 Å.\nTi: effective coordination number 4.3, with Ti–O bonds of 1.87 Å. Of its oxygens, 31% also bind Si and 54% Hf. Its depths have a standard deviation of 1.9 Å.\nAgainst the stack with no layer, Si–O–Si bridges change by −2.2 ± 0.2 a cell, and oxygens on just one Si by +4.5 ± 0.4. Against the blank, whose HfO₂ itself opens about two bridges, they change by −0.2 ± 0.2 and +0.4 ± 0.4.\nThickness added to the stack with no layer: +2.62 ± 0.02 Å. The melt was held 2.60 Å taller, by an assumed 35.9 Å³ for each added cation with its oxygen, so this thickness mostly repeats an input.\nGap of the whole slab: 4.43 ± 0.05 eV, against 5.09 in the blank. It is r²SCAN's mean of 3.18 eV, plus the 1.25 eV that HSE06 adds in 4 of the cells.\nIn r²SCAN the highest filled state lies 95% on O, with 28% in the two unmelted outer layers. In r²SCAN the lowest empty state lies 74% on Ti, 21% on O, with 1% in the two unmelted outer layers. A state's shares are as our DFT code divides it among the atoms, and another division would give other shares.\nEnergy to take in a cation from Sm₂O₃ (space group 206, relaxed in r²SCAN in VASP) and TiO₂ (space group 136, relaxed in r²SCAN in VASP): −0.13 ± 0.03 eV. It includes what the fast quench leaves in the glass.\nThe learned potential is poor for open 4f shells, so it melted Y in place of Sm, and only the DFT relaxation tells the two apart. There Sm is trivalent, with its 4f electrons held in the core, so their levels are left out of the gap.\nr²SCAN's root mean square force on the melted atoms was 0.42 eV/Å before it relaxed them. The largest force left in a cell has a median of 0.10 eV/Å, and is at most 1.15.", "notes_on_the_results": {"known_limit": "Where our DFT code holds a lanthanide's 4f shell in the core, it uses pslibrary's PAW files with an added f projector. That projector was set by agreement with VASP, so a repeat in VASP isn't wholly independent. "}, "run_times": ["melt and quench of 2 cells with the learned potential PET-MAD, 64 runs (166 atoms): 2,433 to 7,972 s each on 4 vCPUs (AMD EPYC, Intel Xeon).", "r²SCAN relaxation in our DFT code, 128 runs (166 atoms): 126 to 1,040 s each on 16 vCPUs (AMD EPYC, Intel Xeon).", "HSE06 single point in our DFT code, 4 runs (166 atoms): 474 to 921 s each on 16 vCPUs (AMD EPYC)."]}